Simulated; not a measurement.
{"formula": "Sr2Cu2US5", "space_group": "C2/m", "property": "magnetic ordering temperature, exchange couplings and magnons", "method": {"name": "r²SCAN fit to collinear orders' energies, with a classical Monte Carlo", "program": "The DFT code and UppASD 6.0.2", "known_error": "Our tests had too few crystals with such spins to give its error."}, "notes": ["These values belong to the calculated collinear order, which may well not be the real one, and another order would have others.", "The couplings are from the energies of collinear orders, with the relaxed crystal held. 14 runs were made, in cells of up to 40 atoms. The k-meshes have 24 to 60 points.", "The Curie–Weiss temperature is much rougher than an ordering temperature, and can have the wrong sign where couplings compete.", "With the same couplings, quantum spins S would have mean-field and Curie–Weiss temperatures (S + 1)/S times as large as these classical ones.", "The remaining notes are on the crystal's structure and ground state.", "A partly filled 5f shell has several states in r²SCAN, and a calculation can end in one that is up to 0.1 eV per atom above the lowest, with another gap and another ranking of the magnetic orders.", "The ground state's moments on uranium are the spins alone, without the orbital moments that spin–orbit coupling brings. The real moments on uranium, and their order, may be quite different, or they may vanish.", "r²SCAN puts the filled 5f levels of uranium too high and the empty ones too low, so the real gap may be much wider than r²SCAN's.", "The ground state's two gaps alone don't show whether spin–orbit coupling has inverted the bands.", "With spin–orbit coupling a gap in r²SCAN is usually too narrow, unless the bands are inverted, so it needn't be nearer the real one than the gap without.", "r²SCAN can choose the wrong magnetic order, or give one to a crystal that really has none."], "caution": "Some of these results are doubtful; see the notes after them.", "values": {"curie_temperature_K": null}, "structure": {"cell": {"a": 13.061, "b": 3.981, "c": 9.323, "beta": 116.04}, "sites": [["Sr", "4i", 0.1712, 0, 0.6996], ["Cu", "4i", 0.4408, 0, 0.6991], ["U", "2a", 0, 0, 0], ["S", "2d", 0, 0.5, 0.5], ["S", "4i", 0.1551, 0, 0.3065], ["S", "4i", 0.3842, 0, 0.0729]], "relaxed_in": "r²SCAN", "starting_structure": "a calculated one from the Materials Project"}, "ground_state": {"method": "r²SCAN", "program": "dft", "energy_above_hull_meV_per_atom": 0, "magnetic_order": "ferromagnetic", "kind_of_order_is_decided_in_this_method": false}, "notes_on_the_results": {"notes": ["Because of the f moments of U, none of the figures below is given as a value.", "They are fitted to E = −Σ J e·e over pairs of unit vectors, so a positive J favours parallel spins. There are 4 couplings, out to 8.9 Å, which take in those of longer bonds. Of the couplings, 1 is too small to tell from none, and taken as none. The fit misses the energies by 0.07 meV per spin, where those energies span 16 meV per spin. The spins are U 2.0 μB, by the orders' net moments. Spin–orbit coupling is left out, and the functional describes the f moments of U badly, so what follows may be far from the truth.", "The chief couplings in meV, each with the first atom's number of such neighbours: U–U +7.86 (2 at 3.98 Å), +0.11 (4 at 6.83 Å), −1.21 (2 at 7.96 Å).", "All of one atom's couplings add up to: U +13.7 meV.", "In the model this order is stable against every small turn, so no spiral, canting or other order lies lower.", "In a classical Monte Carlo (UppASD) it orders at 6.4 K, against 53 K in mean field. In one direction its order has next to no stiffness, since its layers or chains are hardly coupled or since couplings cancel, and a lone layer or chain of such spins never quite orders. So the Monte Carlo's figure is only an estimate: the temperature at which the order spreads across the finite sample that was simulated, or across one of its layers. Whether and where the real crystal orders would depend on its anisotropy and on quantum fluctuations, which are left out. The Curie–Weiss temperature is +53 K.", "Magnons, by UppASD's linear spin-wave theory without anisotropy: their band is 32 meV wide, and some spins twist almost freely, at least in one direction, so no stiffness is given for the long waves.", "The remaining notes are on the crystal's structure and ground state.", "The magnetic order is undecided, since the lowest states are too close to rank with confidence."]}, "run_times": {"this_property": ["r²SCAN single point, 13 runs (spin-polarised): from 43 s (20 atoms, 48 k-points) to 26 min (40 atoms, 24 k-points) on 16 vCPUs, summing to 75 min.", "r²SCAN single point (40 atoms, 36 k-points, spin-polarised): 11 min on 32 vCPUs (AMD EPYC).", "UppASD, classical Heisenberg Monte Carlo temperature scan with the model's ground state and spin waves (1 spin and 4 couplings per cell, supercells of some thousands of spins): 21 s on 16 vCPUs (AMD EPYC).", "Together these used 26 vCPU-hours."]}}